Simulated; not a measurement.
{"property": "capture of carriers at a defect's level", "host": "4H-SiC", "formula": "SiC", "space_group": "P6_3mc", "defect": "B on a site of Si next to a vacancy of Si", "symbol": "B_Si–v_Si", "level": "(-2/-3)", "lies_on": "the hexagonal site of Si and the hexagonal site of Si", "series": ["Capture at the levels of B_Si–v_Si in 4H-SiC", "Capture at the (-2/-3) level of B_Si in 4H-SiC, alone and with a neighbouring defect", "Capture at the (-2/-3) level of v_Si in 4H-SiC, alone and with a neighbouring defect"], "method": "Every value is calculated by DFT, and not measured, in our plane-wave PAW DFT code. Each is under its method's name: the screened hybrid HSE06; DD-r²SCAN, which is r²SCAN with a share of 1/ε∞ = 0.151 of unscreened exact exchange; the middle-range hybrid HISS; or plain r²SCAN, whose gap is too narrow. The cell has 160 sites, on r²SCAN's lattice, with a shifted 2×2×2 k-mesh and smooth cutoffs centred on 390 eV (HSE06, DD-r²SCAN, HISS and r²SCAN). Each charge's start came from a search of many sites, shapes and spins in r²SCAN and HSE06, on an earlier build. HSE06 relaxed those starts. To find two states that a downhill path joins, one charge's structure is then given the other charge and relaxed. Each method relaxed both states at those spins, and followed each along the line through the minima, with closed shells kept unpolarised. Lower electronic states were searched for at both minima's structures, and not at the other points. The points take a looser SCF tolerance than the default, which moved a test's energy by under 0.2 meV. Where the carrier leaves its orbital on the defect, the difference of the two curves is extended as a straight line. Levels have Kumagai and Oba's correction (Phys. Rev. B 89, 195205), and count from that method's own band edges. The ions beyond the cell are added, as a second vibration that a point charge displaces, to the relaxation energies, Huang–Rhys factors, light, barriers and cross-sections. Cross-sections follow Alkauskas, Yan and Van de Walle (Phys. Rev. B 90, 075202), on each method's anharmonic curves. All take HSE06's electron–phonon coupling with the bands within 26 meV of the edge, uncorrected for the cell's charge, and a point charge's Sommerfeld factor at HSE06's harmonic mean mass. That analysis is by our own code. There is no spin–orbit coupling, dispersion term, vibrational entropy or narrowing of the gap by vibrations.", "lab_check": {"result": "This kind missed most of the marks that were set before it was compared with measurements. Only its levels passed. The figures are HSE06's, mostly for Si, Ge and GaN, and no gate oxide or silicon nitride was checked.", "levels": "Passed in HSE06 and DD-r²SCAN, and missed in the other two. 55 of 57 were found, and missed by 0.13 eV on average (10% of the gap), and by up to 0.67. DD-r²SCAN's missed by 0.13, HISS's by 0.18 and r²SCAN's by 0.28. Differences within a host missed by 0.14 eV, which is 90% of their mean size, though those over 0.2 eV had the right sign in 93% of pairs. The only three in oxides (Ga₂O₃ and ZnO) were all about 0.4 eV too shallow (34 to 71% of their depth). HSE06's gaps of GaN and AlN are 8% too narrow, and the other hybrids' 5 to 16% too wide. Oxides' gaps may be further off.", "relaxation_energies": "Missed. 20 were too large by 0.17 eV on average (53% of the measured mean), as an offset and not a factor, and the other hybrids' were larger still. In GaN about 0.07 eV of that comes from how the measured ones are defined. Changes within a host were good to 28%, and those over 0.1 eV had the right sign in 96% of pairs. Ten phonon energies were 37% too low, largely as they leave out the ions beyond the cell.", "light": "Missed. All 16 energies were too low, by 0.45 eV on average (17%; DD-r²SCAN's missed by 12% and HISS's by 11%) and by up to 1.3 in ZnO, though changes over 0.2 eV within a host all had the right sign. Ten widths in GaN were within 11% on average, but their order was unreliable.", "cross_sections": "Missed badly. 30 of 44 got a value. The 16 that release under three times their relaxation energy were off by a median factor of 10, and by up to 10⁵. The other 14 were off by a median factor of about 6,000, and by up to 10¹⁰ or more, nearly all too low, as were all 7 at attractive centres.", "barriers": "Missed. The cross-sections' own had a value for only 11, which missed by 0.02 eV on average, or as much as their size. Of the 16 classical barriers on the curves, 8 were under 0.1 eV, and the rest were 0.12 to 2.3 eV. So a high barrier or a small cross-section here doesn't show that the real capture is slow."}, "known_error": "A random sample, of 69 levels of 25 defects, was repeated in HSE06 in a cell about twice as large, at one k-point. In gaps over 2 eV the levels moved by 0.3% of the gap on average, the relaxation energies by 1.5% of their mean and the barriers by 5% of theirs. In narrower gaps those were 1.3%, 7% and 27%, the last mostly in a few cases. Cross-sections typically moved under twofold, but at worst by over 10⁵ (in Ge). By the later, fuller set of those repeats, about one in nine distances between the minima, and one in seven Huang–Rhys factors, moved by 10% or more. Searching 26 crossings in all coordinates changed their barriers by about 20% of their mean, and lowered 5 by over 0.1 eV. In a small cell, VASP's HSE06 repeated 172 sums of the two relaxation energies to 0.3% of their mean in the wider gaps, and to 0.5% in the narrower. In one more it ended in another electronic state, and was 55% higher. A barrier that rests on an extended curve is rough. Searching 61 defects again, with three times the random moves, found a lower state at 7 of their 183 stable charges (4%).", "definitions": "Q is the mass-weighted distance along the straight line from the higher charge's minimum (x = 0) to the lower's (x = 1). A charge's relaxation energy is its energy at the other's structure above its own minimum. Its phonon energy is from the cell's curvature along Q about that minimum, and its Huang–Rhys factor counts the phonons in its relaxation. A barrier on the curves is the least classical energy at which the two states meet, with the carrier at its band's edge. Tunnelling or a crossing off the line can make a real activation energy far lower, and a repulsive centre's field adds to it. Marcus's is (released − λ)²/4λ, for the mean relaxation energy λ, where the two are within twofold. A capture is inverted if it releases more than the final charge's relaxation energy. Light's energies are vertical ones, between the level and that band's edge. They're given where they lie in the gap and both charges keep the carrier on the defect, and don't show that it glows. A width is at half height, for a Gaussian. It takes one vibration along the line for all those in the cell, and so is narrower than they would give wherever soft and stiff ones both take part. A cross-section is for direct capture by many phonons alone, into one final structure, and is the coefficient over √(3kT/m), with the density-of-states mass. It leaves out capture through excited or hydrogen-like states, other vibrations, Auger capture and light, so a real one can be far larger. The carrier is taken to be in its band, though many oxides trap holes by themselves. A host's atom between the sites, with an empty site beside it, has sometimes just swung aside by about 1 Å, with its bonds whole. A small v is a vacancy.", "notes_with_values_in_HSE06_unless_they_name_another_method": ["Some of these results are doubtful; see the notes after them."], "band_gap_eV": {"HSE06": 3.14, "DD-r²SCAN": 3.5, "HISS": 3.68, "r²SCAN": 2.61}, "level_above_valence_band_eV": {"HSE06": 2.72, "DD-r²SCAN": 2.88, "HISS": 3.07, "r²SCAN": 2.35}, "distance_between_the_minima_u½Å": {"HSE06": 0.75, "DD-r²SCAN": 0.77, "HISS": 0.79, "r²SCAN": 0.7}, "longest_move_of_an_atom_Å": {"HSE06": 0.06, "DD-r²SCAN": 0.06, "HISS": 0.07, "r²SCAN": 0.06}, "part_of_each_relaxation_energy_from_ions_beyond_the_cell_eV": 0.09, "states": [{"charge": -2, "net_spin_μB": 3, "structure_in_HSE06": "One B lies on a 4-fold site of Si, with 4 C at 1.66 to 1.78 Å. A 4-fold site of Si is empty, 3.10 Å from the B.", "relaxation_energy_eV": {"HSE06": 0.34, "DD-r²SCAN": 0.36, "HISS": 0.4, "r²SCAN": 0.31}, "phonon_energy_meV": {"HSE06": 60, "DD-r²SCAN": 60, "HISS": 63, "r²SCAN": 60}, "Huang_Rhys_factor": {"HSE06": 5.0, "DD-r²SCAN": 5.2, "HISS": 5.6, "r²SCAN": 4.4}}, {"charge": -3, "net_spin_μB": 2, "structure_in_HSE06": "One B lies on a 4-fold site of Si, with 4 C at 1.65 to 1.78 Å. A 4-fold site of Si is empty, 3.11 Å from the B.", "relaxation_energy_eV": {"HSE06": 0.35, "DD-r²SCAN": 0.37, "HISS": 0.42, "r²SCAN": 0.31}, "phonon_energy_meV": {"HSE06": 64, "DD-r²SCAN": 65, "HISS": 68, "r²SCAN": 63}, "Huang_Rhys_factor": {"HSE06": 4.8, "DD-r²SCAN": 5.0, "HISS": 5.5, "r²SCAN": 4.2}}], "electron_capture": {"reaction": "B_Si–v_Si(-2) + e⁻ → B_Si–v_Si(-3)", "centre": "repulsive", "energy_released_eV": {"HSE06": 0.42, "DD-r²SCAN": 0.62, "HISS": 0.61, "r²SCAN": 0.26}, "barrier_rests_on_an_extended_curve_in": "HSE06, DD-r²SCAN and HISS", "barrier_on_the_curves_eV": {"HSE06": 0.0, "DD-r²SCAN": 0.04, "HISS": 0.02, "r²SCAN": 0.0}, "Marcus's_barrier_eV": {"HSE06": 0.0, "DD-r²SCAN": 0.04, "HISS": 0.03, "r²SCAN": 0.0}, "emitted_light_eV": {"HSE06": 0.07, "DD-r²SCAN": 0.25, "HISS": 0.2}, "absorbed_light_that_frees_the_carrier_eV": {"HSE06": 0.76, "DD-r²SCAN": 0.97, "HISS": 1.01, "r²SCAN": 0.57}, "direct_multiphonon_cross_section_at_300_K_cm²": {"HSE06": 1.6e-19, "DD-r²SCAN": 9.2e-20, "HISS": 1.2e-19, "r²SCAN": 1.3e-19}, "its_range_among_the_hybrids_in_decades": 0.2, "in_HSE06": {"coupling_eV_per_u½Å": 0.021, "coupling_taken_at": "B_Si–v_Si(-3)", "Sommerfeld_factor_at_300_K": 0.00034, "coefficient_at_300_K_cm³_per_s": 3.2e-12, "cross_section_cm²": {"150 K": 1.5e-20, "450 K": 4.8e-19}, "its_activation_energy_near_300_K_eV": 0.08}}, "hole_capture": {"reaction": "B_Si–v_Si(-3) + h⁺ → B_Si–v_Si(-2)", "centre": "attractive", "energy_released_eV": {"HSE06": 2.72, "DD-r²SCAN": 2.88, "HISS": 3.07, "r²SCAN": 2.35}, "barrier_on_the_curves_eV": {"HSE06": "over 2.5", "DD-r²SCAN": "over 2.5", "HISS": "over 2.5", "r²SCAN": "over 2.5"}, "Marcus's_barrier_eV": {"HSE06": "over 2.5", "DD-r²SCAN": "over 2.5", "HISS": "over 2.5", "r²SCAN": "over 2.5"}, "emitted_light_eV": {"HSE06": 2.38, "DD-r²SCAN": 2.53, "HISS": 2.67, "r²SCAN": 2.04}, "its_width_at_0_K_eV": {"HSE06": 0.38, "DD-r²SCAN": 0.39, "HISS": 0.41, "r²SCAN": 0.37}, "absorbed_light_that_frees_the_carrier_eV": {"HSE06": 3.07, "DD-r²SCAN": 3.25, "HISS": 3.49}, "doubts_on_the_cross_section": "In HSE06 the capture releases over three times its relaxation energy, where one vibration gives far too little, and other routes usually take over. An attractive centre often captures much faster through its hydrogen-like states.", "direct_multiphonon_cross_section_at_300_K_cm²": {"HSE06": "under 1e-24", "DD-r²SCAN": "under 1e-24", "HISS": "under 1e-24", "r²SCAN": "under 1e-24"}, "in_HSE06": {"coupling_eV_per_u½Å": 0.03, "coupling_taken_at": "B_Si–v_Si(-2)", "Sommerfeld_factor_at_300_K": 40.0}}, "agreement_between_methods": {"the_level_lies": {"in the gap's upper half": "HSE06, DD-r²SCAN, HISS and r²SCAN"}, "the_lower_barrier_on_the_curves_is": {"the electron's": "HSE06, DD-r²SCAN, HISS and r²SCAN"}, "the_electron's_capture_is": {"inverted": "HSE06, DD-r²SCAN and HISS", "not inverted": "r²SCAN"}, "the_hole's_capture_is": {"inverted": "HSE06, DD-r²SCAN, HISS and r²SCAN"}, "range_of_λ_among_the_hybrids_as_percent_of_its_mean": 17}, "atoms_in_HSE06": {"orbital_that_takes_the_carrier": "By Löwdin's projections at x = 0.5 and one k-point, which can make like atoms differ, it has 37% on C7 (mostly p) and 34% on C5 (mostly p), and 6% on the half of the atoms that is furthest from the defect.", "bonds_and_near_distances_that_change_most_Å_from_-2_to_-3": ["Si3–C5 1.834 → 1.784", "C7–Si4 1.829 → 1.783", "C7–Si1 1.839 → 1.792", "C1–C6 3.377 → 3.417", "C5–Si2 1.829 → 1.795", "C5–Si6 1.825 → 1.793", "Si5–C7 1.826 → 1.797", "C7–C1 3.386 → 3.362", "C5–C6 3.292 → 3.313"], "shortest_distances_between_a_vacancy's_neighbours_Å": ["C–C 3.30 → 3.29 (3.09 in the perfect crystal)", "C–C 3.29 → 3.31 (3.08 in the perfect crystal)", "C–C 3.32 → 3.32 (3.09 in the perfect crystal)", "C–C 3.39 → 3.36 (3.09 in the perfect crystal)", "C–C 3.38 → 3.42 (3.08 in the perfect crystal)", "C–C 3.52 → 3.51 (3.08 in the perfect crystal)"], "columns": "atom | place at x = 0, in Å from the defect's middle | move to x = 1, in Å | moments at x = 0 and 1, in μB | Bader charges likewise", "nearest_atoms": ["B1 | 1.55 0.00 0.00 | 0.00 0.00 0.01 | 0.03 0.03 | 1.77 1.77", "C1 | 0.31 -0.90 -0.63 | 0.01 0.00 0.00 | 0.57 0.58 | -2.17 -2.15", "C2 | 1.54 1.66 -0.58 | 0.00 0.00 0.00 | 0.01 0.01 | -2.70 -2.71", "C3 | 3.00 -0.84 -0.59 | 0.00 0.00 0.00 | 0.04 0.04 | -2.67 -2.68", "C4 | 1.54 0.00 1.78 | 0.00 0.00 0.00 | 0.01 0.01 | -2.69 -2.69", "C5 | -3.21 -0.94 -0.66 | 0.02 0.01 -0.02 | 0.42 0.07 | -2.44 -2.75", "C6 | -1.56 1.91 -0.68 | 0.01 0.04 -0.02 | 0.47 0.54 | -2.38 -2.31", "C7 | -1.56 0.00 2.04 | 0.02 0.01 -0.03 | 0.47 0.09 | -2.38 -2.73", "Si1 | 0.01 -0.86 2.45 | -0.04 0.03 0.00 | 0.05 0.01 | 2.85 2.85", "Si2 | -3.07 -2.64 0.01 | -0.01 0.04 -0.02 | 0.04 0.01 | 2.86 2.85", "Si3 | -3.08 -0.88 -2.49 | -0.02 -0.01 0.03 | 0.04 0.01 | 2.87 2.87", "Si4 | -1.55 1.77 2.50 | 0.01 -0.04 0.00 | 0.05 0.01 | 2.87 2.87", "Si5 | -3.09 -0.88 2.50 | 0.05 0.03 -0.02 | 0.04 0.02 | 2.87 2.86", "Si6 | -4.62 0.01 0.01 | 0.03 -0.03 -0.02 | 0.04 0.01 | 2.87 2.86"]}, "curves_in_HSE06": {"columns": "x | Q in u½Å | the cell's energy in eV above its own minimum, of B_Si–v_Si(-2) | of B_Si–v_Si(-3). Brackets mark a point that the curve leaves out, as one charge's electrons are changing their state there or before it, and a dash one that wasn't obtained.", "points": ["-3.41 | -2.56 | 2.598 | –", "-2.49 | -1.87 | 1.399 | –", "-1.61 | -1.21 | 0.592 | –", "-0.75 | -0.56 | 0.133 | (0.548)", "0.00 | 0.00 | 0.000 | 0.257", "0.25 | 0.19 | 0.015 | 0.149", "0.50 | 0.38 | 0.062 | 0.067", "0.75 | 0.56 | 0.140 | 0.017", "1.00 | 0.75 | 0.252 | 0.000", "1.72 | 1.29 | 0.769 | 0.147", "2.44 | 1.83 | 1.595 | 0.610", "3.16 | 2.37 | 2.734 | 1.409", "3.90 | 2.93 | 4.242 | 2.609"]}, "host_crystal": {"primitive_cell_Å": ["3.0779 0.0000 0.0000", "-1.5390 2.6655 0.0000", "0.0000 0.0000 10.0772"], "supercell_matrix": [[0, 4, 0], [2, -1, -1], [-5, -2, 0]], "nearest_image_Å": 12.3, "means_over_directions_in_r²SCAN": {"optical_permittivity": 6.64, "static_permittivity": 10.0, "mean_longitudinal_optical_phonon_meV": 121}, "masses_of_one_band_and_valley_in_HSE06": {"electron": {"density_of_states": 0.35, "harmonic_mean": 0.34}, "hole": {"density_of_states": 1.6, "harmonic_mean": 0.68}}}, "notes_on_the_results": {"notes_with_values_in_HSE06_unless_they_name_another_method": ["In the search for starts B_Si–v_Si(-2) had another spin within 0.1 eV, so its spin is undecided.", "This B_Si–v_Si(-3) lies 0.05 eV above the lowest that was found at that charge, which lies on the quasi-cubic site of Si and the quasi-cubic site of Si. The level between the two charges' lowest states, which needs a change of site, is at 2.67 eV from the valence band's edge.", "In the search for starts B_Si–v_Si(-3) had another spin within 0.1 eV, so its spin is undecided.", "In the search for starts this pair at -2 and -3 lay above its separated parts at every Fermi level, so there it isn't bound, and would last only while they can't move."]}, "run_times": ["HSE06 relaxation and search for lower electronic states in our DFT code, 3 runs (159 atoms): 22 to 38 s each on one H100.", "HSE06 in our DFT code: both charges' relaxations, the points of both curves, and the searches for lower electronic states (159 atoms): 216 s on one H100.", "HSE06 relaxation of the perfect supercell, and band edges in the primitive cell, in our DFT code (160 atoms): 12 s on one H200.", "HSE06 electron–phonon couplings with the band edges in our DFT code (159 atoms): 133 s on one H100.", "DD-r²SCAN in our DFT code: both charges' relaxations, the points of both curves, and the searches for lower electronic states (159 atoms): 259 s on one H100.", "DD-r²SCAN relaxation of the perfect supercell, and band edges in the primitive cell, in our DFT code (160 atoms): 15 s on one H100.", "HISS in our DFT code: both charges' relaxations, the points of both curves, and the searches for lower electronic states (159 atoms): 226 s on one H100.", "HISS relaxation of the perfect supercell, and band edges in the primitive cell, in our DFT code (160 atoms): 33 s on one H200.", "r²SCAN in our DFT code: both charges' relaxations, the points of both curves, and the searches for lower electronic states (159 atoms): 1,274 s on 32 vCPUs (Intel Xeon).", "r²SCAN relaxation of the perfect supercell, and band edges in the primitive cell, in our DFT code (160 atoms): 17 s on 32 vCPUs (AMD EPYC)."]}